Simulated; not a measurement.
{"material": "Al0.75Sc0.25N with Mg on 6.25% of the cation sites and compensating vacancies on 2.08% of the N sites, stress-free", "wanted": "its permittivity, stiffness and piezoelectric constants", "series": ["Wurtzites with 3 Mg on cation sites and 1 anion vacancy, in a cell of 48 formula units, stress-free: the host changes", "Al0.75Sc0.25N with 3 X on cation sites and 1 anion vacancy, in a cell of 48 formula units, stress-free: the element X changes", "Al0.75Sc0.25N with 3n Mg on cation sites and n anion vacancies, in a cell of 48 formula units, stress-free: the number n changes"], "method": "Plane-wave PAW DFT in our DFT code, at 0 K, in a neutral periodic cell of 48 formula units, Al33Sc12Mg3N47, with a smooth cutoff centred at 570 eV (510 in HSE06). Structures were searched with the learned potential PET-MAD, and relaxed on the forces of r²SCAN+rVV10. The cations are in one fixed quasi-random arrangement. Vacancies and guest anions are on the lowest sites that a search of the stress-free phase found. The cell's a and c are relaxed, and it keeps its hexagonal shape. Values in r²SCAN, PBEsol, LDA and HSE06 are each relaxed again in that functional, on its own lattice. Gaps are between the last filled and the first empty level on four k-points that include Γ, after a search for lower electronic states. Optical permittivities and Born charges are by perturbation theory, on k-points that our DFT code refines. The ions' harmonic response, the stiffness and the Berry phases are by finite differences on the k-point (¼, ¼, ¼), and in HSE06 on those four points.", "definitions": "Permittivities are relative and at fixed strain, stiffnesses are at fixed field, and piezoelectric constants are the proper ones. All are those of one domain, with no part from moving walls, hopping defects or a change of phase. Axis 3 is c, from a cation to the anion that it bonds along c, and the tensors are averaged about it. d33f = e33/C33 and e31f = e31 − e33·C13/C33 are a clamped film's, kt² = e33²/(e33² + ε₀·ε33·C33), and the sound speed is the longitudinal one at open circuit. The effective polar frequency is that at which one vibration with all the Born charges' strength would give the ions' part of the permittivity. The shifts are means along axis 3, for a field or a strain along it, and linearity is tested only there. Coordinations are Hoppe's effective ones.", "known_errors": ["Mean errors of r²SCAN+rVV10 against measurements at room temperature, with marks that were set beforehand: undoped wurtzites' stiffness, 5% on 15 values (mark 10%); undoped wurtzites' piezoelectric constants, 17% on 6 values (mark 20%); undoped wurtzites' static permittivity, 8% on 5 values (mark 15%); AlScN's stiffness, 5% on 14 values (mark 10%) and 8% on 6 changes with doping (mark 50%); AlScN's piezoelectric constants e, 10% on 11 values (mark 20%) and 22% on 2 changes with doping (mark 50%); AlScN's piezoelectric constants d, 13% on 7 values (mark 30%); d33 in wurtzite alloys other than AlScN, 57% on 4 values (mark 30%), which misses; their gain in d33, 37% on 6 changes with doping (mark 50%); AlN alloys' coupling, 36% on 7 values (mark 30%) and 65% on 2 changes with doping (mark 50%), which misses; AlN alloys' sound speed, 6% on 5 values (mark 7%) and 20% on 3 changes with doping (mark 50%); AlN alloys' static permittivity, 19% on 8 values (mark 20%); wurtzites' optical permittivity, 12% on 11 values (mark 10%) and 37% on 5 changes with doping (mark 50%), which misses.", "For AlN and its alloys alone, the sizes were off by these amounts: static permittivity −35 to +15% (9 values); constants e −13 to +24% (14 values); constants d −22 to +28% (9 values); coupling −4 to +94% (7 values); stiffness −16 to +14% (19 values); optical permittivity −6 to −3% (3 values).", "Most alloys' measured values are films' or resonators', and laboratories differ by up to about half, so that error may not all be the method's. Strained films, GaN's piezoelectric constants and hosts other than AlN, GaN and ZnO weren't checked against measurements.", "Against denser k-meshes, in three alloys, the semilocal permittivities, stiffnesses and e33 moved by 0.2% at most, and the shears' e by under 2%.", "In 8 polar cells VASP, along our DFT code's patterns of shifts, differed on average by 12.6% in the ions' part of ε33, 1.2% in e33 and 0.3% in C33.", "In 12 nitride alloys, the standard deviation between two or three quasi-random arrangements was 0 to 8% in e33, 1 to 12% in d33f and 0 to 5% in ε33."], "phases": {"wurtzite": {"static_permittivity_33": {"r²SCAN+rVV10": 12.82, "r²SCAN": 12.79, "PBEsol": 13.81, "LDA": 13.59, "HSE06": 12.6}, "static_permittivity_11": {"r²SCAN+rVV10": 9.19, "r²SCAN": 9.21, "PBEsol": 9.77, "LDA": 9.59, "HSE06": 8.98}, "optical_permittivity_33": {"r²SCAN+rVV10": 5.15, "r²SCAN": 5.11, "PBEsol": 5.69, "LDA": 5.61, "HSE06": 4.85}, "optical_permittivity_11": {"r²SCAN+rVV10": 4.87, "r²SCAN": 4.84, "PBEsol": 5.32, "LDA": 5.26, "HSE06": 4.63}, "e33_C_per_m2": {"r²SCAN+rVV10": 2.42, "r²SCAN": 2.35, "PBEsol": 2.56, "LDA": 2.69, "HSE06": 2.42}, "e31_C_per_m2": {"r²SCAN+rVV10": -0.7, "r²SCAN": -0.67, "PBEsol": -0.72, "LDA": -0.75, "HSE06": -0.68}, "e15_C_per_m2": {"r²SCAN+rVV10": -0.26, "r²SCAN": -0.25, "PBEsol": -0.27, "LDA": -0.28, "HSE06": -0.26}, "d33_pm_per_V": {"r²SCAN+rVV10": 18.3, "r²SCAN": 17.2, "PBEsol": 23.2, "LDA": 24.4, "HSE06": 18.4}, "d31_pm_per_V": {"r²SCAN+rVV10": -6.6, "r²SCAN": -6.2, "PBEsol": -8.2, "LDA": -8.6, "HSE06": -6.5}, "d15_pm_per_V": {"r²SCAN+rVV10": -2.7, "r²SCAN": -2.6, "PBEsol": -3.0, "LDA": -3.0, "HSE06": -2.6}, "d33f_pm_per_V": {"r²SCAN+rVV10": 11.06, "r²SCAN": 10.6, "PBEsol": 13.15, "LDA": 13.45, "HSE06": 11.14}, "e31f_C_per_m2": {"r²SCAN+rVV10": -2.04, "r²SCAN": -1.93, "PBEsol": -2.28, "LDA": -2.46, "HSE06": -2.03}, "thickness_coupling_kt2_percent": {"r²SCAN+rVV10": 19.1, "r²SCAN": 18.0, "PBEsol": 21.6, "LDA": 23.1, "HSE06": 19.5}, "C33_GPa": {"r²SCAN+rVV10": 219, "r²SCAN": 221, "PBEsol": 195, "LDA": 200, "HSE06": 218}, "C11_GPa": {"r²SCAN+rVV10": 301, "r²SCAN": 300, "PBEsol": 283, "LDA": 297, "HSE06": 302}, "C12_GPa": {"r²SCAN+rVV10": 143, "r²SCAN": 140, "PBEsol": 140, "LDA": 149, "HSE06": 142}, "C13_GPa": {"r²SCAN+rVV10": 121, "r²SCAN": 118, "PBEsol": 119, "LDA": 127, "HSE06": 121}, "C44_GPa": {"r²SCAN+rVV10": 98, "r²SCAN": 98, "PBEsol": 91, "LDA": 95, "HSE06": 99}, "sound_speed_along_c_km_per_s": {"r²SCAN+rVV10": 9.09, "r²SCAN": 9.09, "PBEsol": 8.71, "LDA": 8.8, "HSE06": 9.08}, "gap_eV": {"r²SCAN+rVV10": 1.71, "r²SCAN": 1.79, "PBEsol": 1.39, "LDA": 1.39, "HSE06": 2.52}, "lattice_constants_A": {"r²SCAN+rVV10": [3.247, 4.991], "r²SCAN": [3.25, 5.006], "PBEsol": [3.254, 4.98], "LDA": [3.23, 4.929], "HSE06": [3.249, 4.991]}, "what_explains_them_in_r²SCAN+rVV10": {"c_over_a": 1.537, "mean_u": 0.3983, "least_and_most_buckling_of_a_column_A": [-0.08, 0.63], "volume_per_cation_site_A3": 22.79, "density_g_per_cm3": 3.281, "by_element": {"Al": {"coordination": 3.9, "bond_A": 1.898, "bader_charge_e": 2.49, "born_charge_11_33_e": [2.58, 2.68], "shift_against_N_pm_per_MV_per_cm": 0.25, "shift_against_N_pm_per_percent_of_strain": 1.01}, "Sc": {"coordination": 3.9, "bond_A": 2.076, "bader_charge_e": 1.88, "born_charge_11_33_e": [3.0, 3.36], "shift_against_N_pm_per_MV_per_cm": 0.54, "shift_against_N_pm_per_percent_of_strain": 2.41}, "Mg": {"coordination": 3.6, "bond_A": 2.046, "bader_charge_e": 1.68, "born_charge_11_33_e": [1.85, 1.82], "shift_against_N_pm_per_MV_per_cm": 0.28, "shift_against_N_pm_per_percent_of_strain": 1.75}, "N": {"coordination": 3.8, "bond_A": 1.934, "bader_charge_e": -2.34, "born_charge_11_33_e": [-2.7, -2.86]}}, "largest_shear_stress_that_the_held_shape_leaves_GPa": 0.5, "vacancies'_and_guest_anions'_sites": [{"what": "anion vacancy", "bonded_sites": ["Al", "Al", "Mg", "Sc"], "nearest_dopant_A": 2.0}], "effective_polar_frequency_11_33_per_cm": [610, 484], "ions'_part_of_the_permittivity_33": {"linear": 7.67, "between fields of ±1 MV/cm": 7.66}, "with_the_ions_clamped": {"e33_C_per_m2": -0.41, "C33_GPa": 367}, "ions'_part_of_e33_C_per_m2": {"linear": 2.84, "between strains of ±0.5%": 2.84}}}}, "changes": {"from": "AlN with Sc on 25% of the cation sites, stress-free", "the wurtzite phase's static permittivity along c": {"r²SCAN+rVV10": 0.85, "r²SCAN": 0.81, "PBEsol": 1.01, "LDA": 1.01, "HSE06": 0.74, "methods_agree_on_the_sign": "yes"}, "the wurtzite phase's e33, in C/m²": {"r²SCAN+rVV10": 0.17, "r²SCAN": 0.18, "PBEsol": 0.2, "LDA": 0.2, "HSE06": 0.15, "methods_agree_on_the_sign": "yes"}, "the wurtzite phase's d33 with its plane clamped, in pm/V": {"r²SCAN+rVV10": 2.0, "r²SCAN": 1.94, "PBEsol": 2.6, "LDA": 2.61, "HSE06": 1.94, "methods_agree_on_the_sign": "yes"}, "the wurtzite phase's thickness coupling kt², in %": {"r²SCAN+rVV10": 3.0, "r²SCAN": 3.0, "PBEsol": 3.6, "LDA": 3.6, "HSE06": 2.9, "methods_agree_on_the_sign": "yes"}, "the wurtzite phase's C33, in GPa": {"r²SCAN+rVV10": -29, "r²SCAN": -30, "PBEsol": -29, "LDA": -30, "HSE06": -28, "methods_agree_on_the_sign": "yes"}}, "r²SCAN+rVV10_structure_of_the_wurtzite_phase": {"cell_A": [[9.741, 0.0, 0.0], [0.0, 11.248, 0.0], [0.0, 0.0, 9.982]], "fractional_positions": {"Al": "0.9998 0.0037 0.0028; 0.1602 0.2514 0.0025; 0.0003 0.1605 0.2535; 0.1628 0.4091 0.2500; 0.9935 0.0003 0.5023; 0.1511 0.2533 0.5023; 0.9946 0.1633 0.7522; 0.1603 0.4160 0.7537; 0.0040 0.4980 0.0033; 0.1571 0.9187 0.2582; 0.9933 0.5000 0.5066; 0.1532 0.7521 0.5100; 0.9919 0.6639 0.7503; 0.1595 0.9198 0.7496; 0.3293 0.1734 0.2630; 0.4967 0.4047 0.2581; 0.5080 0.2452 0.5023; 0.3330 0.4934 0.0047; 0.4951 0.7522 0.0015; 0.5046 0.9226 0.2601; 0.5078 0.7499 0.5057; 0.4973 0.9184 0.7468; 0.8375 0.2414 0.0053; 0.6679 0.1599 0.2587; 0.6728 0.9962 0.5054; 0.8325 0.2464 0.5034; 0.6752 0.1599 0.7495; 0.8419 0.7535 0.0047; 0.8366 0.9216 0.2558; 0.6739 0.4984 0.4293; 0.8347 0.7492 0.5047; 0.6735 0.7159 0.7748; 0.8432 0.9202 0.7497", "Sc": "0.1571 0.7515 0.9903; 0.3279 0.0013 0.0094; 0.5026 0.2527 0.9965; 0.3302 0.9954 0.4826; 0.3244 0.1672 0.7361; 0.5078 0.4172 0.7331; 0.3291 0.6714 0.2446; 0.3243 0.4950 0.4856; 0.3303 0.6653 0.7424; 0.6718 0.9928 0.9952; 0.8459 0.4071 0.2301; 0.6680 0.6815 0.2410", "Mg": "0.0022 0.6699 0.2552; 0.8669 0.3957 0.7693; 0.6683 0.5034 0.0083", "N": "0.0002 0.0018 0.1948; 0.1631 0.2452 0.1960; 0.9963 0.1626 0.4434; 0.1439 0.4098 0.4387; 0.0000 0.0032 0.6916; 0.1424 0.2573 0.6916; 0.9998 0.1660 0.9442; 0.1671 0.4155 0.9452; 0.0192 0.4992 0.1882; 0.1666 0.7669 0.1926; 0.9955 0.6643 0.4620; 0.1449 0.9104 0.4467; 0.0081 0.5056 0.6954; 0.1494 0.7568 0.7055; 0.9821 0.6552 0.9397; 0.1549 0.9282 0.9370; 0.3313 0.0056 0.2306; 0.5012 0.2435 0.2107; 0.3285 0.1847 0.4578; 0.5148 0.4094 0.4576; 0.3298 0.9860 0.6936; 0.5153 0.2412 0.6936; 0.3205 0.1737 0.9445; 0.4953 0.4256 0.9364; 0.3345 0.4810 0.2052; 0.4950 0.7705 0.1879; 0.3307 0.6817 0.4651; 0.5182 0.9092 0.4483; 0.3234 0.4862 0.6915; 0.5135 0.7540 0.6948; 0.3412 0.6571 0.9578; 0.4936 0.9073 0.9342; 0.6669 0.9999 0.2050; 0.8332 0.2269 0.1947; 0.6685 0.1605 0.4493; 0.8338 0.4122 0.4529; 0.6697 0.9945 0.7003; 0.8326 0.2349 0.6904; 0.6800 0.1672 0.9375; 0.8431 0.4064 0.9731; 0.6554 0.4957 0.2270; 0.8391 0.7678 0.1892; 0.6694 0.6644 0.4543; 0.8336 0.9151 0.4485; 0.8346 0.7555 0.6960; 0.6686 0.6824 0.9534; 0.8519 0.9112 0.9376"}}, "run_times": ["one phase's search with PET-MAD, and its r²SCAN+rVV10 relaxations in our DFT code, 2 runs (95 atoms): 417 to 607 s each on 8 vCPUs (AMD EPYC).", "r²SCAN+rVV10 relaxations and responses to fields and strains, for 1 phase, in our DFT code (95 atoms): 63 s on one H200.", "the phases relaxed again in r²SCAN, in our DFT code, with steps from PET-MAD (95 atoms): 77 s on 8 vCPUs (AMD EPYC).", "r²SCAN relaxations and responses to fields and strains, for 1 phase, in our DFT code (95 atoms): 37 s on one H200.", "the phases relaxed again in PBEsol, in our DFT code, with steps from PET-MAD (95 atoms): 83 s on 8 vCPUs (AMD EPYC).", "PBEsol relaxations and responses to fields and strains, for 1 phase, in our DFT code (95 atoms): 35 s on one H200.", "the phases relaxed again in LDA, in our DFT code, with steps from PET-MAD (95 atoms): 57 s on 8 vCPUs (AMD EPYC).", "LDA relaxations and responses to fields and strains, for 1 phase, in our DFT code (95 atoms): 31 s on one H200.", "HSE06 relaxations and responses to fields and strains, for 1 phase, in our DFT code (95 atoms): 122 s on one H200."]}